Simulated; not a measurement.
{"formula": "AlSiTe", "space_group": "R-3m", "property": "core-level shift in X-ray photoemission", "of": {"line": "Al 2p", "reference": "aluminium, in space group 225"}, "method": {"name": "r²SCAN without spin–orbit coupling, with a core electron taken out of one atom in a supercell of 96 atoms, and the valence electrons relaxed (ΔSCF). Our own script subtracts the reference crystal's result", "program": "VASP 6.6.1, with our DFT code and pydefect 0.10.1 for a charged supercell's images", "known_error": "In our tests on 31 lines of mostly covalent crystals with a gap and no oxygen or halogen, it missed the measured shifts by 0.3 eV on average, usually too high, and by about 0.9 in diamond, AlN and ZnS, while in ionic oxides most shifts were about 1 eV too high."}, "notes": ["The hole leaves the supercell charged. The screening part includes a correction of +0.19 eV for its periodic images, with the electrons' permittivity of 6.8 to 8.9 that our DFT code gives in r²SCAN.", "Counted from the valence band's top, as the known error's measurements of such crystals are too, a shift tells as much of that top as of the atom's charge. Counted from the Fermi level, as most spectra are, the line would lie higher by up to that top's real distance from the conduction band. The top is r²SCAN's, whose error differs between kinds of state, so a small shift between two crystals with unlike tops may be the functional's.", "If the valence band's top is mainly of the p states of Te, spin–orbit coupling would raise it, and the shift with it, by tenths of an eV.", "A positive shift is a higher binding energy than the reference's. The initial-state part is from the level's depth in the ground state, and the screening part is positive where the hole is screened less well than in the reference. Satellites, vibrations and surfaces are left out.", "The level's depth is from the crystal's own cell, and the screening part from two runs of the supercell with the same settings, with the hole and without. There the hole's atom is a species of its own, and the others may have softer PAW files.", "The reference was calculated at its measured structure.", "The remaining notes are on the crystal's structure and ground state.", "Without spin–orbit coupling, a narrow gap in r²SCAN+rVV10 of a compound of Sb, Te, Hg or Tl can be too wide as well as too narrow."], "values": {"binding_energy_from_the_valence_band_top_eV": 73.47, "binding_energy_shift_eV": 0.77, "initial_state_part_eV": 0.17, "screening_part_eV": 0.6, "counted_from": "the valence band's top", "reference_counted_from": "the Fermi level"}, "structure": {"cell": {"a": 3.993, "c": 35.346}, "sites": [["Al", "6c", 0, 0, 0.2458], ["Si", "6c", 0, 0, 0.177], ["Te", "6c", 0, 0, 0.3842]], "relaxed_in": "r²SCAN+rVV10", "starting_structure": "a calculated one, made by putting other elements into a structure from the Materials Project or the Crystallography Open Database and relaxing it with the learned potential PET-OMat"}, "ground_state": {"method": "r²SCAN+rVV10", "program": "our DFT code", "energy_above_hull_meV_per_atom": 0, "magnetic_order": "none"}, "run_times": {"this_property": ["Our DFT code, r²SCAN DFPT permittivity and Born charges with their ground state (6 atoms, 196 k-points, further k-points of its own for the field's response): 19 s on 16 vCPUs (AMD EPYC).", "pydefect, image-charge correction: 2 s on 4 vCPUs (AMD EPYC).", "Its runs, timed or not, include those on its reference."]}}